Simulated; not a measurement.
{"subject": "A step of wet etching: the Si–H bond of SiH(SiH₃)₂–H, attacked in water by H₂F₃⁻, with 3 further water molecules", "context": "The cluster is a free molecule that stands for one site of silicon, with no lattice to hold it. The etchant is met in concentrated HF. Clusters and etchants are crossed systematically, so this needn't be a workable etch, and one step's rate isn't a film's etch rate.", "cluster_smiles": "[SiH3][SiH:1]([SiH3])[H:2]", "etchant_smiles": "[F-:3].F.F", "numbered_atoms": "1 is the centre, 2 leaves it, and 3 or an atom like it attacks. Protons on N, O, S and halogens are free to move, so the names are of the starting forms.", "total_charge": -1, "method": {"search": "A learned potential (OrbMol-v2), with a correction for the solvent that we fitted to DFT, searched at random for the complexes, intermediates and saddles, with protons passing directly or by way of the other molecules. It kept only paths on which the named etchant breaks the named bond, though a water may bind the centre too, and which leave the cluster's other bonds whole. So an attack by another of the molecules, on another bond or on a capping group may be faster. Most of that search ran on a quicker network that we taught to copy the potential, which then refined the lowest. All structures are closed shells, so no path by way of radicals, or of the solid's own electrons and holes, was searched.", "structures_and_vibrations": "B3LYP-D4 in PySCF, in a C-PCM continuum of water with SMD's radii (but at least 2 Å for metals), then converged the lowest candidates, followed each saddle downhill to both its ends by relaxations in short steps, and gave the vibrations, by differences of its forces. Its basis is def2-SVP on H to F, and def2-TZVP on heavier atoms without the main groups' f functions, with diffuse functions on N, chalcogens and halogens. Every structure, vibration and energy here is from DFT or beyond. ", "energies": "Final energies are single points by PySCF, in the def2-TZVPD basis with density fitting, in SMD's continuum of water at 25 °C, with SMD18's radii for Br and I and at least 2 Å for each metal. Elements past Kr have def2's scalar-relativistic core potentials, and there is no other relativity, no spin–orbit coupling and no counterpoise correction. The second continuum is C-PCM, with 1.2 times the van der Waals radii (1.32 Å for H, and at least 2.4 Å for metals) and no surface tensions. The values in a vacuum are on the same structures. There most ions with two or more negative charges don't bind their last electrons, which only the basis holds in. CCSD(T) is a composite estimate of its basis limit in a vacuum, with ωB97M-V's solvation energy added: Hartree–Fock in quadruple zeta, MP2's correlation extrapolated from triple and quadruple zeta (both by PySCF), and Psi4's DLPNO-CCSD(T) less its local MP2 in triple zeta, with its normal cut-offs, but for a tight one on pairs and looser ones on triples. The bases are jun-cc-pV(n+d)Z for H, B to F and Al to Cl, cc-pwCVnZ for the d block, and aug-cc-pwCVnZ less its highest diffuse shell for the heavier p block, with core potentials from Cu on. The d block's outer cores and the heavier p block's d shells are correlated, and other cores are frozen. On 14 small reactions of ours, the local approximation was 0.014 eV (0.6% of their mean size) from canonical CCSD(T) on average, and at most 0.04 eV (3%), and bound every complex a little too weakly.", "charges_and_bond_orders": "Charges, Wiberg's bond orders (both in intrinsic atomic orbitals) and frontier levels are ωB97M-V's in SMD. Atoms are numbered by their lines in that point's own structure, and angles are in degrees.", "free_energies": "A free energy adds to each method's energy the zero-point and thermal terms of a rigid rotor and harmonic oscillator, with Grimme's free-rotor entropy for soft modes, at 1 mol/L. Each state is the lowest arrangement that was found for it, with no symmetry number or entropy of conformers, so values are for one bond. Changes of conformer and of hydrogen bonds, the moves of protons away from an intermediate's centre or within the reactants' and products' complexes, and a metal's uptake of water are all taken to be fast.", "barriers_and_rates": "The barrier is the largest rise in free energy along the path, from the separate reactants, their complex, or any intermediate that is reached before that rise's top. B3LYP-D4, with estimated thermal terms, judges which minima off the path are so reached. But where such a minimum seemed deep enough to raise the barrier, and its way in lay within about 30 kJ/mol of that top, ωB97M-V at 25 °C settles it for all methods. Every method's barrier is along the path that is lowest by ωB97M-V, which needn't be its own lowest. Rates are Eyring's, with no tunnelling or recrossing. The continuum is that of pure water at 25 °C at every temperature, which is a rough stand-in for a hot or concentrated bath, and its own entropy is counted in the energy. Bringing molecules together costs a gas's entropy here, so a barrier from the separate reactants probably grows too fast with temperature, by roughly 15 kJ/mol in 100 K, and these rates give no reliable activation energy."}, "known_errors": "These calculations missed their check against measurements, in every method. On 31 measured rates of molecules in water, ωB97M-V's barriers are 13 kJ/mol (17%) off on average, which is over a hundredfold in rate. It orders 49 of 53 clearly different pairs of molecules' rates rightly, but its differences are about as far off as the measured ones are large. Against 19 etch rates of Si, Ge and their compounds, each taken as one site's barrier, it's 27 kJ/mol (30%) off, and orders only 16 of 21 clear pairs rightly, so it doesn't predict selectivities. Its 22 activation energies are 30 kJ/mol (51%) too low on average. No molecule tested an oxidation, fluoride's attack on Si, or any bond of Si or Ge but Si–O, and nothing tested HfO₂, ZrO₂, a low-k film or any III–V compound but AlN. For Si–Si and Si–H bonds, ωB97M-V's barriers are 4 kJ/mol (5%) off on average against five etch rates of silicon, in baths with no oxidant. In our own tests, three new searches in place of the one, with an earlier and less thorough way of following them up, moved 102 barriers by 4 kJ/mol (6%) on average, 13 of them by over 10, and by at most 26. Converging and vibrating the structures again in a triple-zeta basis on every atom moved 21 smaller cases' barriers by 1.2 kJ/mol (1.4%) on average, and by at most 4. The forces leave out the grid's response. Adding it, on a finer grid, moved 34 structures' free energies by 0.3 kJ/mol on average (0.4% of a typical barrier), and by at most 3.", "separate_reactants": {"about": "The zero of every level is the cluster alone at 1 mol/L, and the etchant together with its waters at 1 mol/L, each in the continuum.", "cluster": {"centre": "Si2", "centre's_charge": 0.2, "centre's_neighbours": [{"atoms": "Si2–H7", "group": "H, which leaves", "length_ang": 1.489, "bond_order": 0.96, "charge": -0.11}, {"atoms": "Si2–Si1", "group": "SiH₃", "length_ang": 2.347, "bond_order": 1.01, "charge": 0.4, "angle_from_the_leaving_atom": 110}, {"atoms": "Si2–Si3", "group": "SiH₃", "length_ang": 2.348, "bond_order": 1.01, "charge": 0.4, "angle_from_the_leaving_atom": 110}, {"atoms": "Si2–H8", "group": "H", "length_ang": 1.489, "bond_order": 0.96, "charge": -0.11, "angle_from_the_leaving_atom": 108}], "highest_filled_eV": -9.796, "lowest_empty_eV": 1.121}, "etchant_with_its_waters": {"molecules": "HF₂⁻ + HF + 3 H₂O", "highest_filled_eV": -11.493}}, "mechanism": "associative: the centre takes a new group, and the bond breaks afterwards", "lowest_path_found": [{"point": "the reactants' complex", "molecules": "Si₃H₈ + HF₂⁻ + HF + 3 H₂O", "free_energy_at_25_C_kJ_per_mol": {"ωB97M-V": 28.8, "PBE0-D3(BJ)": 29.2, "r²SCAN-D4": 28.6, "LC-ωPBE-D3(BJ)": 28.3, "CCSD(T)": 32.0, "ωB97M-V in C-PCM": 35.1}, "energy_without_thermal_terms_by_ωB97M-V_kJ_per_mol": -20.2, "centre": "Si2", "centre's_charge": 0.19, "centre's_neighbours": [{"atoms": "Si2–H4", "group": "H, which leaves", "length_ang": 1.49, "bond_order": 0.96, "charge": -0.11}, {"atoms": "Si2–Si1", "group": "SiH₃", "length_ang": 2.347, "bond_order": 1.01, "charge": 0.39, "angle_from_the_leaving_atom": 109}, {"atoms": "Si2–Si3", "group": "SiH₃", "length_ang": 2.347, "bond_order": 1.01, "charge": 0.4, "angle_from_the_leaving_atom": 109}, {"atoms": "Si2–H14", "group": "H", "length_ang": 1.484, "bond_order": 0.96, "charge": -0.11, "angle_from_the_leaving_atom": 108}], "imaginary_modes_counted_as_real_per_cm": ["20i"]}, {"point": "saddle 1", "what": "Between the two ends of its descents, Si2–F7 forms, H20 moves from O8 to F5 and H21 moves from F7 to O8.", "unstable_mode_per_cm": "136i", "that_mode_mostly_changes": ["Si2–F7", "F7–H21", "O8–H20"], "free_energy_at_25_C_kJ_per_mol": {"ωB97M-V": 69.8, "PBE0-D3(BJ)": 70.9, "r²SCAN-D4": 65.3, "LC-ωPBE-D3(BJ)": 75.8, "CCSD(T)": 84.4, "ωB97M-V in C-PCM": 79.7}, "energy_without_thermal_terms_by_ωB97M-V_kJ_per_mol": 15.3, "centre": "Si2", "centre's_charge": 0.4, "centre's_neighbours": [{"atoms": "Si2–H4", "group": "H, which leaves", "length_ang": 1.485, "bond_order": 0.92, "charge": -0.15}, {"atoms": "Si2–Si1", "group": "SiH₃", "length_ang": 2.34, "bond_order": 0.99, "charge": 0.36, "angle_from_the_leaving_atom": 120}, {"atoms": "Si2–Si3", "group": "SiH₃", "length_ang": 2.415, "bond_order": 0.89, "charge": 0.25, "angle_from_the_leaving_atom": 96}, {"atoms": "Si2–F7", "group": "F", "length_ang": 2.124, "bond_order": 0.18, "charge": -0.7, "hydrogen_bonds_accepted": 1, "angle_from_the_leaving_atom": 82}, {"atoms": "Si2–H14", "group": "H", "length_ang": 1.486, "bond_order": 0.93, "charge": -0.14, "angle_from_the_leaving_atom": 118}], "other_changing_bonds": [{"atoms": "F5–H20", "length_ang": 1.121, "bond_order": 0.43}, {"atoms": "F7–H21", "length_ang": 1.456, "bond_order": 0.19}, {"atoms": "O8–H20", "length_ang": 1.231, "bond_order": 0.4}, {"atoms": "O8–H21", "length_ang": 1.028, "bond_order": 0.65}], "other_imaginary_modes_counted_as_real_per_cm": ["23i"]}, {"point": "intermediate 1", "what": "an adduct", "molecules": "Si₃H₈F⁻ + 2 HF + 3 H₂O", "free_energy_at_25_C_kJ_per_mol": {"ωB97M-V": 64.6, "PBE0-D3(BJ)": 68.5, "r²SCAN-D4": 62.4, "LC-ωPBE-D3(BJ)": 74.3, "CCSD(T)": 78.6, "ωB97M-V in C-PCM": 74.7}, "energy_without_thermal_terms_by_ωB97M-V_kJ_per_mol": 5.2, "centre": "Si2", "centre's_charge": 0.47, "centre's_neighbours": [{"atoms": "Si2–H4", "group": "H, which leaves", "length_ang": 1.489, "bond_order": 0.91, "charge": -0.17}, {"atoms": "Si2–Si1", "group": "SiH₃", "length_ang": 2.345, "bond_order": 0.97, "charge": 0.33, "angle_from_the_leaving_atom": 122}, {"atoms": "Si2–Si3", "group": "SiH₃", "length_ang": 2.45, "bond_order": 0.84, "charge": 0.2, "angle_from_the_leaving_atom": 91}, {"atoms": "Si2–F7", "group": "F", "length_ang": 1.945, "bond_order": 0.25, "charge": -0.68, "hydrogen_bonds_accepted": 1, "angle_from_the_leaving_atom": 86}, {"atoms": "Si2–H14", "group": "H", "length_ang": 1.49, "bond_order": 0.92, "charge": -0.16, "angle_from_the_leaving_atom": 119}]}, {"point": "saddle 2", "what": "Between the two ends of its descents, Si2–H4 breaks, H21 moves from F5 to F6 and H25 moves from O10 to H4.", "unstable_mode_per_cm": "702i", "that_mode_mostly_changes": ["H4–H25", "O10–H25"], "free_energy_at_25_C_kJ_per_mol": {"ωB97M-V": 80.4, "PBE0-D3(BJ)": 74.0, "r²SCAN-D4": 64.1, "LC-ωPBE-D3(BJ)": 83.5, "CCSD(T)": 95.0, "ωB97M-V in C-PCM": 90.2}, "energy_without_thermal_terms_by_ωB97M-V_kJ_per_mol": 32.0, "centre": "Si2", "centre's_charge": 0.6, "centre's_neighbours": [{"atoms": "Si2–H4", "group": "H, which leaves", "length_ang": 1.846, "bond_order": 0.36, "charge": -0.31}, {"atoms": "Si2–Si1", "group": "SiH₃", "length_ang": 2.335, "bond_order": 0.97, "charge": 0.36, "angle_from_the_leaving_atom": 77}, {"atoms": "Si2–Si3", "group": "SiH₃", "length_ang": 2.336, "bond_order": 0.97, "charge": 0.36, "angle_from_the_leaving_atom": 78}, {"atoms": "Si2–F7", "group": "F", "length_ang": 1.723, "bond_order": 0.44, "charge": -0.67, "hydrogen_bonds_accepted": 0, "angle_from_the_leaving_atom": 178}, {"atoms": "Si2–H14", "group": "H", "length_ang": 1.484, "bond_order": 0.91, "charge": -0.16, "angle_from_the_leaving_atom": 86}], "other_changing_bonds": [{"atoms": "H4–H25", "length_ang": 1.092, "bond_order": 0.32}, {"atoms": "F5–H21", "length_ang": 1.141, "bond_order": 0.41}, {"atoms": "F6–H21", "length_ang": 1.142, "bond_order": 0.41}, {"atoms": "O10–H25", "length_ang": 1.148, "bond_order": 0.49}], "other_imaginary_modes_counted_as_real_per_cm": ["7i"]}, {"point": "the products' complex", "molecules": "Si₃H₇F₂⁻ + HF + H₂ + 3 H₂O", "free_energy_at_25_C_kJ_per_mol": {"ωB97M-V": -43.6, "PBE0-D3(BJ)": -20.9, "r²SCAN-D4": -36.0, "LC-ωPBE-D3(BJ)": -29.9, "CCSD(T)": -35.0, "ωB97M-V in C-PCM": -33.0}, "energy_without_thermal_terms_by_ωB97M-V_kJ_per_mol": -80.2, "centre": "Si2", "centre's_charge": 0.79, "centre's_neighbours": [{"atoms": "Si2–H4", "group": "H₂, which leaves", "length_ang": 5.406, "bond_order": 0, "charge": 0.01}, {"atoms": "Si2–Si1", "group": "SiH₃", "length_ang": 2.349, "bond_order": 0.96, "charge": 0.35}, {"atoms": "Si2–Si3", "group": "SiH₃", "length_ang": 2.352, "bond_order": 0.96, "charge": 0.34}, {"atoms": "Si2–F5", "group": "F", "length_ang": 1.742, "bond_order": 0.45, "charge": -0.67, "hydrogen_bonds_accepted": 0}, {"atoms": "Si2–F6", "group": "F", "length_ang": 1.947, "bond_order": 0.3, "charge": -0.63, "hydrogen_bonds_accepted": 2}, {"atoms": "Si2–H14", "group": "H", "length_ang": 1.485, "bond_order": 0.91, "charge": -0.17}], "imaginary_modes_counted_as_real_per_cm": ["71i", "9i"]}], "barrier": {"at_25_C_kJ_per_mol": {"ωB97M-V": 80.4, "PBE0-D3(BJ)": 74.0, "r²SCAN-D4": 65.3, "LC-ωPBE-D3(BJ)": 83.5, "CCSD(T)": 95.0, "ωB97M-V in C-PCM": 90.2}, "range_over_the_methods_kJ_per_mol": 29.7, "that_range_as_percent_of_ωB97M-V's_barrier": 37, "by_ωB97M-V_it_runs": "from the separate reactants to saddle 2", "its_parts_by_ωB97M-V_kJ_per_mol": {"energy_in_a_vacuum": 4.7, "the_continuum": 27.3, "zero_point_energy": -1.9, "thermal_enthalpy": -0.2, "minus_T_times_entropy": 50.6}, "the_same_rise_by_the_structures'_B3LYP-D4_kJ_per_mol": 96.2}, "rates": [{"celsius": 25, "barrier_by_ωB97M-V_kJ_per_mol": 80.4, "log10_of_the_rate_per_second_with_1_mol_per_L_of_etchant": {"ωB97M-V": -1.3, "PBE0-D3(BJ)": -0.2, "r²SCAN-D4": 1.4, "LC-ωPBE-D3(BJ)": -1.8, "CCSD(T)": -3.8, "ωB97M-V in C-PCM": -3.0}, "log10_of_the_dilute_rate_constant_from_the_separate_reactants_by_ωB97M-V_L_per_mol_s": -1.3}, {"celsius": 80, "barrier_by_ωB97M-V_kJ_per_mol": 90.1, "log10_of_the_rate_per_second_with_1_mol_per_L_of_etchant": {"ωB97M-V": -0.5, "PBE0-D3(BJ)": 0.5, "r²SCAN-D4": 1.7, "LC-ωPBE-D3(BJ)": -0.9, "CCSD(T)": -2.6, "ωB97M-V in C-PCM": -1.9}}], "net_reaction": {"about": "That bond's reaction with the neutral reagent, between separate molecules in the continuum with no explicit water, each at 1 mol/L but for water, which is pure. Against eight measured equilibria, ωB97M-V's net reactions are 28 kJ/mol (109%) too favourable for the four in which HF replaces a borate's OH, and 6 (47%) off on average for the rest. Against the NBS tables (Wagman et al., J. Phys. Chem. Ref. Data 11, Suppl. 2, 1982), ωB97M-V in SMD hydrates a lone HF 14 kJ/mol (43%) too weakly, and a water 4 kJ/mol (16%) too strongly, which by itself makes the side with HF too high.", "smiles": "F + [SiH3][SiH2][SiH3] >> F[SiH]([SiH3])[SiH3] + [H][H]", "free_energy_at_25_C_kJ_per_mol": {"ωB97M-V": -73.3, "PBE0-D3(BJ)": -63.7, "r²SCAN-D4": -78.0, "LC-ωPBE-D3(BJ)": -67.9, "CCSD(T)": -70.8, "ωB97M-V in C-PCM": -77.9}, "energy_without_thermal_terms_by_ωB97M-V_kJ_per_mol": -69.1}, "starts_in_the_search": 9505, "series": ["Si–H, with H or SiH₃ on the centre, in which what changes is the number of SiH₃ groups on the centre", "MH–H with two M′H₃ groups, in which what changes is the elements M and M′", "SiH(SiH₃)₂–H with each etchant"], "structures_ang": {"the separate cluster": ["Si 0.111 -1.782 0.814", "Si -0.860 0.305 0.353", "Si 0.521 1.559 -1.073", "H 0.327 -2.533 -0.451", "H 1.427 -1.596 1.481", "H -0.759 -2.597 1.703", "H -2.189 0.105 -0.289", "H -1.071 1.049 1.626", "H -0.070 2.893 -1.359", "H 0.709 0.839 -2.360", "H 1.854 1.757 -0.445"], "the reactants' complex": ["Si 0.991 -0.973 2.752", "Si 1.851 0.102 0.851", "Si 2.350 -1.485 -0.804", "H 3.097 0.828 1.224", "F -1.707 -0.323 -4.395", "F -1.467 3.120 0.397", "F -0.705 2.765 -1.726", "O -0.546 0.205 -2.345", "O -2.236 0.865 1.570", "O -1.699 -1.086 -0.261", "H 0.467 0.008 3.741", "H -0.117 -1.886 2.367", "H 2.055 -1.780 3.407", "H 0.874 1.098 0.345", "H 3.453 -2.361 -0.324", "H 2.785 -0.842 -2.072", "H 1.169 -2.341 -1.081", "H -0.601 1.168 -2.115", "H -1.083 2.946 -0.659", "H -1.229 -0.092 -3.524", "H -0.941 -0.280 -1.572", "H -1.926 1.719 1.176", "H -1.841 0.833 2.454", "H -1.850 -0.427 0.463", "H -1.146 -1.778 0.132"], "saddle 1": ["Si -0.566 -1.479 -1.656", "Si -1.631 -0.898 0.344", "Si -3.192 0.651 -0.651", "H -1.006 0.079 1.270", "F 1.679 0.820 2.829", "F 3.168 -0.534 -0.555", "F -0.277 -2.227 1.302", "O 1.962 -1.255 1.757", "O 0.761 2.407 0.889", "O 1.985 1.430 -1.255", "H -0.270 -0.253 -2.456", "H -1.512 -2.289 -2.478", "H 0.700 -2.250 -1.545", "H -2.627 -1.850 0.902", "H -3.975 0.101 -1.805", "H -4.231 1.162 0.302", "H -2.532 1.884 -1.191", "H 2.649 0.308 -0.870", "H 2.397 -1.071 0.893", "H 1.811 -0.173 2.325", "H 1.042 -1.664 1.552", "H -0.195 2.252 0.833", "H 1.065 1.843 1.642", "H 1.308 1.201 -1.913", "H 1.486 1.804 -0.467"], "intermediate 1": ["Si -0.451 -1.863 -1.748", "Si -1.447 -0.974 0.179", "Si -2.654 0.720 -1.116", "H -0.790 0.083 0.996", "F 1.853 0.512 3.051", "F 2.591 -0.261 -0.779", "F -0.445 -2.231 1.274", "O 1.957 -1.379 1.613", "O 0.765 2.510 1.569", "O 1.290 1.751 -0.936", "H 0.684 -2.810 -1.555", "H 0.025 -0.777 -2.652", "H -1.500 -2.602 -2.512", "H -2.672 -1.637 0.707", "H -3.467 0.263 -2.295", "H -3.619 1.553 -0.318", "H -1.720 1.741 -1.711", "H 2.014 0.594 -0.862", "H 2.219 -1.037 0.728", "H 1.896 -0.339 2.415", "H 1.030 -1.746 1.494", "H -0.193 2.469 1.715", "H 1.136 1.803 2.145", "H 0.444 1.612 -1.394", "H 1.054 2.045 -0.007"], "saddle 2": ["Si 0.885 -0.433 -3.033", "Si -0.484 0.616 -1.458", "Si -2.740 0.021 -1.343", "H -0.399 -1.118 -0.829", "F 0.164 2.062 2.978", "F 2.303 1.821 2.216", "F -0.591 2.209 -2.104", "O -1.210 -0.169 2.709", "O 2.713 -0.581 1.216", "O 0.333 -1.657 1.218", "H 1.321 0.422 -4.177", "H 2.123 -0.934 -2.371", "H 0.182 -1.612 -3.612", "H 0.161 1.000 -0.179", "H -2.979 -1.229 -2.118", "H -3.115 -0.255 0.074", "H -3.700 1.045 -1.853", "H 2.595 0.342 1.562", "H -0.251 -1.098 1.835", "H -1.990 0.021 2.163", "H 1.233 1.947 2.596", "H 2.962 -0.475 0.285", "H -0.739 0.699 2.807", "H 1.266 -1.254 1.252", "H -0.044 -1.389 0.167"], "the products' complex": ["Si -3.041 1.099 0.097", "Si -1.322 1.127 -1.503", "Si -0.056 -0.821 -1.865", "H -1.644 -2.710 2.291", "F -2.355 0.932 -2.893", "F -0.169 1.391 0.043", "F 3.952 0.085 0.118", "O 2.342 2.349 -0.352", "O 0.357 -0.266 2.045", "O 2.521 -1.540 1.182", "H -4.400 0.881 -0.477", "H -2.810 0.016 1.095", "H -3.090 2.379 0.861", "H -0.789 2.431 -1.975", "H -0.417 -1.539 -3.121", "H -0.248 -1.786 -0.745", "H 1.403 -0.527 -1.928", "H 1.432 2.007 -0.216", "H -1.565 -2.647 1.535", "H 2.918 1.575 -0.208", "H 0.109 0.353 1.315", "H -0.381 -0.893 2.101", "H 1.687 -1.083 1.506", "H 3.342 -0.612 0.557", "H 2.223 -2.201 0.537"]}, "run_times": ["search by a learned potential (OrbMol-v2) plus a model of solvation (25 atoms): 631 s on 32 vCPUs (Intel Xeon).", "convergence of saddles, with the descents to their ends, by B3LYP-D4 in C-PCM water, in PySCF, 3 runs (25 atoms): 504 to 1,228 s each on 8 vCPUs (AMD EPYC).", "relaxation of the lowest candidates by B3LYP-D4 in C-PCM water, in PySCF, 4 runs (25 atoms): 131 to 798 s each on 8 vCPUs (AMD EPYC, Intel Xeon).", "vibrations by B3LYP-D4 in C-PCM water, in PySCF, 5 runs (25 atoms): 530 to 603 s each on 16 vCPUs (AMD EPYC, Intel Xeon).", "search by a learned potential (OrbMol-v2) plus a model of solvation, 3 runs (11 to 14 atoms): 21 to 416 s each on 16 vCPUs (AMD EPYC).", "relaxation of the lowest candidates by B3LYP-D4 in C-PCM water, in PySCF, 5 runs (2 to 14 atoms): 12 to 109 s each on 4 vCPUs (AMD EPYC).", "vibrations by B3LYP-D4 in C-PCM water, in PySCF, 5 runs (2 to 14 atoms): 4 to 182 s each on 4 vCPUs (AMD EPYC).", "search by a learned potential (OrbMol-v2) plus a model of solvation, 2 runs (2 atoms): 11 to 13 s each on 4 vCPUs (AMD EPYC).", "def2-TZVPD single points in PySCF, in four functionals in SMD water, and in ωB97M-V also in C-PCM and a vacuum, 10 runs (2 to 25 atoms): 5 to 686 s each on 4 vCPUs (AMD EPYC)."]}